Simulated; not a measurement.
{"formula": "Sc6In2O", "space_group": "Fm-3m", "property": "dilute substitutional solute", "of": {"solute": "Al"}, "method": {"name": "r²SCAN supercell, relaxed in a fixed cell and corrected for its strain", "program": "dft", "known_error": "In pure non-magnetic metals, plain r²SCAN missed 22 measured heats of solution by 0.13 eV on average and up to 0.5, 32 changes of volume by 0.6 Å³ and up to 3.8, with transition metals' the worst, and 18 bindings with a vacancy by 0.07 eV and up to 0.2, and all three heats at saturation were 0.3 to 0.7 eV too high; no compound was checked; no magnet was checked in this functional."}, "notes": ["One atom of Al took the place of one of In or Sc or O in a ferromagnetic supercell of 54 atoms that repeats every 11.0 Å, and the atoms were relaxed in the fixed cell. Each of three unlike sites was calculated.", "The remaining notes are on the crystal's structure and ground state.", "r²SCAN can give a metal moments that are too large, or that the real one lacks, and can choose the wrong order."], "caution": "Some of these results are doubtful; see the notes after them.", "structure": {"cell": {"a": 8.981}, "sites": [["Sc", "24e", 0.2504, 0, 0], ["In", "8c", 0.25, 0.25, 0.25], ["O", "4a", 0, 0, 0]], "relaxed_in": "r²SCAN", "starting_structure": "a calculated one from the Alexandria database"}, "values": {"replaces": "In", "heat_of_solution_from_its_element_eV": -1.16, "chemical_potential_of_the_replaced_atom_for_that_heat_from_its_element_eV": -1.53, "heat_of_solution_at_saturation_eV": 0.13, "change_of_volume_Å3_per_solute_atom": -4.0}, "ground_state": {"method": "r²SCAN", "program": "dft", "energy_above_hull_meV_per_atom": 24, "magnetic_order": "ferromagnetic"}, "notes_on_the_results": {"notes": ["Its heat of solution on In is −1.16 eV, counted from fcc Al (space group Fm-3m), so dissolving it gives off heat. By these energies the host lies above a mixture of other phases, and so can't grow in equilibrium. The conditions that those would set stand in for its growth, and of them the one that favours the solute most is taken, with a chemical potential, counted from the element at 0 K, of −1.53 eV for In, in equilibrium with elemental Sc and solid Sc₃In from the Materials Project. The heat would be 0.69 eV on Sc and 2.51 eV on O, in the growth that favours each. So those differences needn't be site preferences. The Al prefers the site of In to that of Sc by 1.95 eV where the host is grown poorest in In, and the site of In to that of Sc by 1.56 eV where it is poorest in Sc or O. At saturation the heat on In is 0.13 eV, with chemical potentials, counted from the elements at 0 K, of −1.00 eV for Al and −1.24 eV for In, in equilibrium with solid Sc₃InO from OQMD and solid Sc₃AlO from OQMD. That heat depends on how stable solid Sc₃InO and solid Sc₃AlO really are, for which only a predicted structure was used. The higher the heat at saturation, the less dissolves. The host lies 24 meV per atom above its competing phases of other formulas, and is taken as level with them for the chemical potentials, which is a convention: setting them by the host and some of those phases could move a heat by many times that much.", "With the Al on In, relaxing moves the nearest atoms: 12 Sc by 0.04 Å inwards. The Al stays on the site, and as nearest neighbours has 12 Sc at 3.13 Å. By the cell's stress and the host's bulk modulus, each atom of Al would shrink the crystal by 4.0 Å³, or 20% of a mean atom's volume. The Al has next to no moment. It changes the crystal's net moment by −0.29 μB.", "On Sc the Al would change the volume by −0.5 Å³, and has 1 O at 2.93 Å, 8 Sc at 2.97 to 3.22 Å and 4 In at 3.18 to 3.22 Å. On O it would change the volume by +32.8 Å³, and has 6 Sc at 2.50 Å.", "No site between the atoms was calculated. Each cell was relaxed again after the Al had been pushed 0.3 Å off its place, so that no symmetry could hold it. That lowered the cell's energy by 0.14 eV for the lone Al on Sc, and the results above are for that form. A lower form may still have been missed. Zero-point motion and the entropy of vibrations are left out."]}, "run_times": {"this_property": ["Choice of a supercell: 2 s on 16 vCPUs (AMD EPYC).", "r²SCAN single point, 3 runs (9 atoms, 810 k-points, spin-polarised): 1.8 to 1.9 min each on 4 vCPUs (Intel Xeon), summing to 5.6 min.", "r²SCAN single point, 4 runs (54 atoms, 135 k-points, spin-polarised): 3.6 to 6.1 min each on 16 vCPUs (AMD EPYC), summing to 18 min.", "r²SCAN relaxation in a fixed cell, 10 runs (54 atoms, 20 k-points, spin-polarised): from 58 s (3 steps) to 6.2 min (5 steps) on 16 vCPUs, summing to 27 min.", "Together these used 12 vCPU-hours.", "Its runs, timed or not, include those on the perfect crystal, but not any shared ones behind its elements' energies and its competing phases."]}}